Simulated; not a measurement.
{"formula": "Pr3SbO7", "space_group": "Cmcm", "property": "dielectric response", "method": {"name": "r²SCAN perturbation theory, at 0 K", "program": "our DFT code", "known_error": "In our tests against measurements, in r²SCAN, electronic permittivities of main-group and closed-shell compounds were typically 4% too high (65 crystals); in oxides with 4f in the core, three electronic ones were within 7%."}, "notes": ["The indices and the reflectance, at normal incidence, hold well below the gap and above the vibrations, and the polarisability is by Clausius and Mossotti's relation. A single permittivity is a mean over directions, and the single index and the reflectance follow from the mean electronic permittivity. The principal indices are listed lowest first, and the birefringence is their spread.", "Tensors have x along a and y in the plane of a and b, and a Born tensor is that of the atom at its site's listed position, with a row for each direction of the field. An element's sites are numbered in the structure's order.", "The listed frequencies are harmonic, at Γ and transverse, with each degenerate set given once, and a negative one is imaginary. Stability away from Γ wasn't calculated.", "The values leave out spin–orbit coupling.", "The remaining notes are on the crystal's structure and ground state.", "Pr is calculated as trivalent, with its 4f electrons held in the core, so their moment and levels are left out. Its PAW file is pslibrary's, regenerated with an added f projector that was set by agreement with VASP.", "Pr's filled 4f level can really lie above the anions' bands, and narrow the gap greatly.", "The gap in r²SCAN is usually too narrow, unless a real 4f level lies inside it.", "The ground state's values with spin–orbit coupling are our DFT code's without it, plus the changes that VASP finds in r²SCAN, since our DFT code can't add it with our PAW files that hold 4f electrons in the core."], "values": {"static_permittivity": null, "electronic_permittivity": 4.17, "ionic_permittivity": null, "refractive_index": 2.04, "principal_refractive_indices": [2.022, 2.049, 2.053], "birefringence": 0.031, "reflectance_below_the_gap": 0.117, "electronic_polarisability_Å3_per_formula_unit": 19.8, "static_permittivity_tensor": null, "electronic_permittivity_tensor": [[4.2, 0, 0], [0, 4.09, 0], [0, 0, 4.21]], "born_charges_e": [{"site": "Pr1", "mean": 4.16, "tensor": [[3.95, 0, 0], [0, 3.79, 0.14], [0, 0.24, 4.75]]}, {"site": "Pr2", "mean": 4.05, "tensor": [[4.34, 0.42, 0], [0.34, 3.92, 0], [0, 0, 3.89]]}, {"site": "Sb", "mean": 4.84, "tensor": [[4.67, 0, 0], [0, 4.89, -0.07], [0, -0.65, 4.96]]}, {"site": "O1", "mean": -2.33, "tensor": [[-2.09, 0, 0], [0, -1.6, 0], [0, 0, -3.32]]}, {"site": "O2", "mean": -2.79, "tensor": [[-2.82, -0.07, 0], [0.11, -2.92, 0], [0, 0, -2.63]]}, {"site": "O3", "mean": -2.3, "tensor": [[-2.39, 0.45, -0.14], [0.44, -2.28, 0.08], [-0.19, 0.1, -2.23]]}], "infrared_active_frequencies_cm-1": [-25, -22, 92, 107, 128, 132, 141, 151, 171, 195, 211, 254, 257, 288, 290, 296, 318, 356, 360, 371, 382, 441, 451, 505, 514, 575, 592, 603, 676], "permittivity_that_each_adds": null, "other_optical_frequencies_cm-1": [82, 94, 106, 115, 122, 135, 136, 172, 174, 175, 192, 241, 254, 261, 333, 335, 336, 337, 348, 372, 374, 382, 399, 416, 446, 459, 486, 528, 549, 570, 572, 621, 667, 741], "highest_polar_longitudinal_frequency_cm-1": 711}, "structure": {"cell": {"a": 11.05, "b": 7.595, "c": 7.716}, "sites": [["Pr", "4a", 0, 0, 0], ["Pr", "8g", 0.226, 0.2959, 0.25], ["Sb", "4b", 0, 0.5, 0], ["O", "4c", 0, 0.4221, 0.25], ["O", "8g", 0.1314, 0.0219, 0.25], ["O", "16h", 0.125, 0.3158, 0.5346]], "relaxed_in": "r²SCAN", "starting_structure": "a calculated one from the Materials Project"}, "ground_state": {"method": "r²SCAN", "program": "our DFT code", "energy_above_hull_meV_per_atom": 0, "magnetic_order_without_4f_moments": "none"}, "notes_on_the_results": {"notes": ["The static permittivity is too unsure to count as a result. A vibration at Γ is imaginary, at 25i cm⁻¹, so in r²SCAN the crystal would distort, unless zero-point motion or heat holds it. The ions' response holds only at a minimum. Moving the atoms along the vibration at 25i cm⁻¹ would lower the space group to Amm2. From the electrons and the real vibrations alone, the static permittivity would be 17.6 along a, 16.6 along b and 17.1 along c, with a mean of 17.1. That leaves out a polar vibration that came out imaginary or at zero, so a real crystal's value may be far higher for a field along that vibration's dipole.", "The lowest optical vibration's kinetic energy is 78% Pr and 15% O, and the highest one's 100% O.", "By site, the lowest vibration's kinetic energy is 66% Pr1, 13% O3 and 12% Pr2.", "The structure's symmetry forbids piezoelectricity."]}, "run_times": {"this_property": ["Our DFT code, r²SCAN DFPT Γ-point phonons, permittivity and Born charges with their ground state (22 atoms, 36 k-points, 192-point k-mesh for the field's response in a reduced basis): 12 min on 16 vCPUs (Intel Xeon)."]}}